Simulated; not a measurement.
{"series": "Ag adatoms at steps of Pt", "what_changes": "the step", "about": "These values are gathered from the members' own records, and the series may have further members that aren't given here. A pair of members is compared in the methods that have both. The methods disagree on it if two put it in opposite orders, each by more than any stated margin, and it's otherwise too close to tell if one is within that margin. Signs are counted likewise. A percentage is null where the mean size is within the margin. Agreement between methods doesn't show that they're right.", "quantities": [{"quantity": "barrier for hopping along the step's foot, in eV", "methods_and_checks": ["Plane-wave PAW in the DFT code. Sites and paths were searched on a learned potential that was corrected to each member's first method, and were converged in every semilocal one, while any hybrid's values are single points. The steps lie only four to six rows apart, and wider terraces weren't tried. That, the slab's thinness and its k-mesh can each move a small value by a large part of itself. A barrier for hopping is the highest saddle on the lowest route that was found from the adatom's lowest site to a copy of it, less that site's energy. Against 5 measured barriers along steps, r²SCAN+rVV10's median error is 35% (0.27 eV), and against 10 measured Ehrlich–Schwoebel barriers it is 0.15 eV (120% of their mean size), with 0.68 eV the worst. PBEsol's are 39% and 136%, and RPBE's 30% and 98%. Always guessing the median measured value would err by 18% and 0.05 eV (44%), so both miss our marks. It was noticed afterwards that one measured descent probably counts from a trap at the step's brink. Counted so, r²SCAN+rVV10's median error falls to 0.10 eV (85%), which still misses. Real steps have kinks, at which descent can be easier."], "members": [{"member": "a B step (with a triangular microfacet) of Pt(111)", "note": "Its own record lists a doubt.", "PBEsol": 0.345, "r²SCAN+rVV10": 0.319, "RPBE": 0.229}, {"member": "a close-packed step of Pt(100)", "note": "Its own record lists a doubt.", "r²SCAN+rVV10": 0.345, "PBEsol": 0.372, "RPBE": 0.264}, {"member": "an A step (with a square microfacet) of Pt(111)", "note": "Its own record lists a doubt.", "PBEsol": 0.412, "r²SCAN+rVV10": 0.363, "RPBE": 0.301}], "agreement": {"margin": 0.02, "all methods": {"on_each_member's_sign": {"agree": 3, "disagree": 0}, "on_each_pair's_order": {"agree": 2, "disagree": 0, "too_close_to_tell": 1}}, "r²SCAN+rVV10 against PBEsol": {"on_each_member's_sign": {"agree": 3, "disagree": 0}, "on_each_pair's_order": {"agree": 2, "disagree": 0, "too_close_to_tell": 1}, "mean_difference": -0.034, "mean_absolute_difference_as_percent_of_the_mean_size": 9.0, "mean_absolute_difference_in_changes_between_members_as_percent_of_their_mean_size": 34.3}, "RPBE against PBEsol": {"on_each_member's_sign": {"agree": 3, "disagree": 0}, "on_each_pair's_order": {"agree": 3, "disagree": 0}, "mean_difference": -0.112, "mean_absolute_difference_as_percent_of_the_mean_size": 29.7, "mean_absolute_difference_in_changes_between_members_as_percent_of_their_mean_size": 11.9}}}, {"quantity": "Ehrlich–Schwoebel barrier, by a hop, in eV", "methods_and_checks": ["Plane-wave PAW in the DFT code. Sites and paths were searched on a learned potential that was corrected to each member's first method, and were converged in every semilocal one, while any hybrid's values are single points. The steps lie only four to six rows apart, and wider terraces weren't tried. That, the slab's thinness and its k-mesh can each move a small value by a large part of itself. An Ehrlich–Schwoebel barrier is the descent's saddle less that of the terrace's hop. Against 5 measured barriers along steps, r²SCAN+rVV10's median error is 35% (0.27 eV), and against 10 measured Ehrlich–Schwoebel barriers it is 0.15 eV (120% of their mean size), with 0.68 eV the worst. PBEsol's are 39% and 136%, and RPBE's 30% and 98%. Always guessing the median measured value would err by 18% and 0.05 eV (44%), so both miss our marks. It was noticed afterwards that one measured descent probably counts from a trap at the step's brink. Counted so, r²SCAN+rVV10's median error falls to 0.10 eV (85%), which still misses. Real steps have kinks, at which descent can be easier."], "members": [{"member": "a B step (with a triangular microfacet) of Pt(111)", "note": "Its own record lists a doubt.", "PBEsol": 0.23, "r²SCAN+rVV10": 0.305, "RPBE": 0.149}, {"member": "a close-packed step of Pt(100)", "note": "Its own record lists a doubt.", "r²SCAN+rVV10": 0.149, "PBEsol": 0.098, "RPBE": 0.039}, {"member": "an A step (with a square microfacet) of Pt(111)", "note": "Its own record lists a doubt.", "PBEsol": 0.035, "r²SCAN+rVV10": 0.11, "RPBE": -0.011}], "agreement": {"margin": 0.02, "all methods": {"on_each_member's_sign": {"agree": 2, "disagree": 0, "too_close_to_tell": 1}, "on_each_pair's_order": {"agree": 3, "disagree": 0}}, "r²SCAN+rVV10 against PBEsol": {"on_each_member's_sign": {"agree": 3, "disagree": 0}, "on_each_pair's_order": {"agree": 3, "disagree": 0}, "mean_difference": 0.067, "mean_absolute_difference_as_percent_of_the_mean_size": 55.4, "mean_absolute_difference_in_changes_between_members_as_percent_of_their_mean_size": 12.3}, "RPBE against PBEsol": {"on_each_member's_sign": {"agree": 2, "disagree": 0, "too_close_to_tell": 1}, "on_each_pair's_order": {"agree": 3, "disagree": 0}, "mean_difference": -0.062, "mean_absolute_difference_as_percent_of_the_mean_size": 51.2, "mean_absolute_difference_in_changes_between_members_as_percent_of_their_mean_size": 17.9}}}, {"quantity": "energy at the step's foot, from the terrace, in eV", "methods_and_checks": ["Plane-wave PAW in the DFT code. Sites and paths were searched on a learned potential that was corrected to each member's first method, and were converged in every semilocal one, while any hybrid's values are single points. The steps lie only four to six rows apart, and wider terraces weren't tried. That, the slab's thinness and its k-mesh can each move a small value by a large part of itself. It is negative where the step's foot binds the adatom more strongly than the terrace does. It wasn't checked against measurements."], "members": [{"member": "a B step (with a triangular microfacet) of Pt(111)", "note": "Its own record lists a doubt.", "PBEsol": -0.565, "r²SCAN+rVV10": -0.586, "RPBE": -0.343}, {"member": "a close-packed step of Pt(100)", "note": "Its own record lists a doubt.", "r²SCAN+rVV10": -0.198, "PBEsol": -0.174, "RPBE": -0.097}, {"member": "an A step (with a square microfacet) of Pt(111)", "note": "Its own record lists a doubt.", "PBEsol": -0.708, "r²SCAN+rVV10": -0.694, "RPBE": -0.478}], "agreement": {"margin": 0.02, "all methods": {"on_each_member's_sign": {"agree": 3, "disagree": 0}, "on_each_pair's_order": {"agree": 3, "disagree": 0}}, "r²SCAN+rVV10 against PBEsol": {"on_each_member's_sign": {"agree": 3, "disagree": 0}, "on_each_pair's_order": {"agree": 3, "disagree": 0}, "mean_difference": -0.0103, "mean_absolute_difference_as_percent_of_the_mean_size": 4.1, "mean_absolute_difference_in_changes_between_members_as_percent_of_their_mean_size": 7.1}, "RPBE against PBEsol": {"on_each_member's_sign": {"agree": 3, "disagree": 0}, "on_each_pair's_order": {"agree": 3, "disagree": 0}, "mean_difference": 0.176, "mean_absolute_difference_as_percent_of_the_mean_size": 36.6, "mean_absolute_difference_in_changes_between_members_as_percent_of_their_mean_size": 28.7}}}, {"quantity": "adsorption energy at the step's foot, in eV", "methods_and_checks": ["Plane-wave PAW in the DFT code. Sites and paths were searched on a learned potential that was corrected to each member's first method, and were converged in every semilocal one, while any hybrid's values are single points. The steps lie only four to six rows apart, and wider terraces weren't tried. That, the slab's thinness and its k-mesh can each move a small value by a large part of itself. An adsorption energy is from the clean slab and the free atom, and is negative where the atom binds. Against 26 measured adsorption energies of metal atoms, nearly all on metals, r²SCAN+rVV10's median error is 26% (0.53 eV; always guessing the measured median gives 15%), and it binds too strongly in 21. That misses our mark of 10%."], "members": [{"member": "a B step (with a triangular microfacet) of Pt(111)", "note": "Its own record lists a doubt.", "PBEsol": -3.349, "r²SCAN+rVV10": -3.511, "RPBE": -2.332}, {"member": "a close-packed step of Pt(100)", "note": "Its own record lists a doubt.", "r²SCAN+rVV10": -3.65, "PBEsol": -3.506, "RPBE": -2.491}, {"member": "an A step (with a square microfacet) of Pt(111)", "note": "Its own record lists a doubt.", "PBEsol": -3.522, "r²SCAN+rVV10": -3.649, "RPBE": -2.504}], "agreement": {"margin": 0.02, "all methods": {"on_each_member's_sign": {"agree": 3, "disagree": 0}, "on_each_pair's_order": {"agree": 2, "disagree": 0, "too_close_to_tell": 1}}, "r²SCAN+rVV10 against PBEsol": {"on_each_member's_sign": {"agree": 3, "disagree": 0}, "on_each_pair's_order": {"agree": 2, "disagree": 0, "too_close_to_tell": 1}, "mean_difference": -0.144, "mean_absolute_difference_as_percent_of_the_mean_size": 4.2, "mean_absolute_difference_in_changes_between_members_as_percent_of_their_mean_size": 20.2}, "RPBE against PBEsol": {"on_each_member's_sign": {"agree": 3, "disagree": 0}, "on_each_pair's_order": {"agree": 2, "disagree": 0, "too_close_to_tell": 1}, "mean_difference": 1.02, "mean_absolute_difference_as_percent_of_the_mean_size": 29.4, "mean_absolute_difference_in_changes_between_members_as_percent_of_their_mean_size": 1.7}}}]}